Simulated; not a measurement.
{"formula": "Zr6CrAl2", "space_group": "P-62m", "property": "altermagnetism and spin splitting", "method": {"name": "r²SCAN", "program": "dft", "known_error": "Its classing of a given order agreed with a second analysis for all 137 antiferromagnets in our tests, so it is as sure as the calculated order and structure."}, "notes": ["The remaining notes are on the crystal's structure and ground state.", "r²SCAN puts the magnetic metals Cr, Fe and Co too low in energy beside many of their compounds, so one that has been made can seem unstable, most of all where that element is among its competing phases.", "r²SCAN can give a metal moments that are too large, or that the real one lacks, and can choose the wrong order."], "structure": {"cell": {"a": 7.978, "c": 3.423}, "sites": [["Zr", "3f", 0.3921, 0, 0], ["Zr", "3g", 0.7374, 0, 0.5], ["Cr", "1a", 0, 0, 0], ["Al", "2d", "1/3", "2/3", 0.5]], "relaxed_in": "r²SCAN", "starting_structure": "a calculated one from the Alexandria database"}, "values": {"is_altermagnet": false, "largest_spin_moment_within_a_sphere_μB": 2.73}, "ground_state": {"method": "r²SCAN", "program": "dft", "energy_above_hull_meV_per_atom": 80, "magnetic_order": "antiferromagnetic"}, "notes_on_the_results": {"notes": ["In the calculated order, spins are opposed in all of the Cr–Cr pairs at 3.42 Å. The real crystal's pattern can be another.", "It isn't an altermagnet, since a translation takes one spin's atoms to the other's, which makes the two spins' bands the same at every k-point. None of the orders that were searched is one."]}}